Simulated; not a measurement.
{"formula": "Rb3SiTe3", "space_group": "C2/m", "property": "spin–orbit splittings at the band edges", "method": {"name": "r²SCAN with spin–orbit coupling", "program": "dft", "known_error": "In our tests on 11 semiconductors with no atom heavier than tellurium, r²SCAN's split-off energies were typically 5% under the measured ones (in Carrier and Wei, arXiv:cond-mat/0403409), while its gaps are usually too narrow, and its spin splittings have had only one test against measurement (Sakano et al., arXiv:1205.3005)."}, "notes": ["The bands, and so the gap, were made self-consistent with spin–orbit coupling, with no atom moved.", "The crystal has an inversion, which with time reversal keeps every level twofold, so no band's spins are split.", "Coordinates of k are in the reciprocal axes of the conventional cell.", "The remaining notes are on the crystal's structure and ground state.", "The gap in r²SCAN+rVV10 is typically 20 to 30% too narrow, by our tests."], "caution": "The crystal's structure or ground state is in some doubt; see the notes after the results.", "structure": {"cell": {"a": 9.866, "b": 14.046, "c": 9.05, "beta": 116.32}, "sites": [["Rb", "4e", 0.25, 0.25, 0], ["Rb", "4h", 0, 0.1618, 0.5], ["Rb", "4i", 0.2868, 0, 0.3244], ["Si", "4i", 0.3949, 0, 0.8638], ["Te", "4i", 0.1436, 0, 0.8776], ["Te", "8j", 0.0941, 0.3535, 0.2921]], "relaxed_in": "r²SCAN+rVV10", "starting_structure": "a calculated one from the Open Quantum Materials Database"}, "values": {"r²SCAN_gap_without_the_coupling_eV": 2.15, "r²SCAN_gap_with_the_coupling_eV": 2.07, "valence_top_at": "zone-boundary point k = (0, 1, 0)", "conduction_bottom_at": "near k = (0.33, 0, 0.33)", "valence_spin_splitting_meV": 0, "valence_spin_splitting_coefficient_α_eV_Å": 0, "conduction_spin_splitting_meV": 0, "conduction_spin_splitting_coefficient_α_eV_Å": 0}, "ground_state": {"method": "r²SCAN+rVV10", "program": "dft", "energy_above_hull_meV_per_atom": 0, "magnetic_order": "none"}, "notes_on_the_results": {"notes": ["Without the coupling, the valence edge at the zone-boundary point k = (0, 1, 0) has three levels within 380 meV. With it, the second pair of levels there lies 303 meV lower than the first, and the third 469 meV lower. The closest fit to one threefold level has a split-off energy of 206 meV. That doesn't count as a value, since levels so far apart may be unrelated, and fit by chance.", "Without the coupling, the conduction edge isn't a threefold level that lies clear of the other bands, so it gets no split-off energy.", "The remaining notes are on the crystal's structure and ground state.", "Learned potentials relaxed some other structures of this formula and put them higher, and DFT didn't calculate them, so one may still be lower."]}, "run_times": {"this_property": ["r²SCAN single point (14 atoms, 3×3×3 k-mesh): 14 s on 4 vCPUs (Intel Xeon).", "r²SCAN single point (14 atoms, 84 k-points): 8 s on 16 vCPUs (Intel Xeon).", "r²SCAN single point with band energies, 3 runs (14 atoms, 3×3×3 k-mesh): from 11 s (bands at 52 k-points) to 19 s (bands at 58 k-points) on 16 vCPUs (Intel Xeon), summing to 45 s.", "r²SCAN+SOC single point with band energies (14 atoms, 3×3×3 k-mesh, with a search for the band edges over many further k-points): 20 s on 16 vCPUs (Intel Xeon).", "Together these used 20 vCPU-minutes."]}}